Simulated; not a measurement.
{"formula": "LaTmO3", "space_group": "Pnma", "property": "point defect", "of": {"defect": "interstitial O"}, "method": {"name": "r²SCAN supercell at one k-point, searched from several starting structures in PBEsol, relaxed in VASP, given its energies by single points in our DFT code, corrected for its size, and set against HSE06's band edges", "program": "VASP 6.6.1 for the supercells' structures, with our DFT code for their energies, our DFT code for the band edges and the permittivity, and pydefect 0.10.1 for the correction", "known_error": "This sort of defect wasn't checked systematically, but donors' levels deeper than 0.1 eV were 0.4 eV from measured ones on average, and anion vacancies' 0.6 eV; formation energies were 0.5 eV off for Schottky and Frenkel pairs, nearly all in halides, and a like calculation of neutral oxygen vacancies was 0.8 eV off. All those tests but the oxygen vacancies' had VASP's energies for the supercells, and not our DFT code's. The cells weren't relaxed again in our DFT code, which would usually change the energies only slightly."}, "notes": ["Charges from +2 to −2 were calculated, in a supercell of 80 atoms whose images lie 11.7 Å apart. There, at one mean-value k-point, away from Γ, VASP relaxed 16 defect structures with PBEsol, and then, with r²SCAN, the best at each charge that the defect held. A relaxation stops, often at its first step in the second functional, once it is predicted to gain under 4 meV more in the first or 8 meV in the second, and that gain is counted. One that runs out of steps may have up to 50 meV left. The size correction (after Kumagai and Oba) uses a static permittivity of 27 to 38 by axis.", "Aligned by the mean electrostatic potential, HSE06's valence-band top lies 0.73 eV below r²SCAN's, and its conduction-band bottom 0.66 eV above r²SCAN's, whose gap is 5.07 eV with the supercell's settings. The 4f electrons of Tm are held in the core, so any band edge, level or trapping that they would bring is left out. Unless it is said below, a deep level stays put while those edges move, so its depth changes by that edge's shift.", "The remaining notes are on the crystal's structure and ground state.", "Tm is calculated as trivalent, with its 4f electrons held in the core, so their moment and levels are left out. Its PAW file is pslibrary's, regenerated with an added f projector that was set by agreement with VASP.", "Tm's empty 4f level may really lie below the conduction band, and narrow the gap.", "The gap in r²SCAN is usually too narrow, unless a real 4f level lies inside it."], "caution": "Some of these results are doubtful; see the notes after them.", "structure": {"cell": {"a": 6.017, "b": 8.394, "c": 5.828}, "sites": [["La", "4c", 0.0487, 0.25, 0.4854], ["Tm", "4a", 0, 0, 0], ["O", "4c", 0.4485, 0.25, 0.6212], ["O", "8d", 0.196, 0.5645, 0.6944]], "relaxed_in": "r²SCAN", "starting_structure": "a calculated one from the Materials Project"}, "values": {"host_band_gap_eV": 6.45, "stable_charges": [2, 1, 0, -2], "transition_levels": [{"charges": "+2/+1", "above_valence_band_eV": 0.09, "below_conduction_band_eV": 6.36}, {"charges": "+1/0", "above_valence_band_eV": 0.76, "below_conduction_band_eV": 5.69}, {"charges": "0/-2", "above_valence_band_eV": 2.18, "below_conduction_band_eV": 4.26}], "formation_energy_with_fermi_level_at_valence_band_top_eV": {"+2": 1.02, "+1": 1.12, "0": 1.88, "-2": 6.25}, "formation_energy_with_fermi_level_in_mid_gap_eV": -0.2, "growth_for_these_energies": {"favours_the_defect": "most", "chemical_potentials_from_elements_at_0_K_eV": {"O": -1.1}, "in_equilibrium_with": ["O₂ gas at 1000 K and 1 bar"]}, "opposite_growth": {"chemical_potentials_from_elements_at_0_K_eV": {"O": -6.15}, "in_equilibrium_with": ["elemental La", "solid Tm₂O₃ from the Materials Project"], "adds_to_formation_energy_eV": 5.05}, "unpaired_electrons": {"+2": 0, "+1": 1, "0": 0, "-2": 0}}, "ground_state": {"method": "r²SCAN", "program": "our DFT code", "energy_above_hull_meV_per_atom": 0, "magnetic_order_without_4f_moments": "none"}, "notes_on_the_results": {"notes": ["The formation energies and levels are from single points in our DFT code with r²SCAN, at the same k-point, on the structures that VASP relaxed: the perfect cell's and the defect's at charges of +2, +1, 0, −1 and −2, and also as the trapped hole distorts it. The elements' energies are our DFT code's too, as the chemical potentials are. The structures, the spins, the orbitals that decide which states count and the relaxation that follows a capture are VASP's. So are r²SCAN's own gap and band edges above, and the energy by which the perfect crystal traps a carrier, which therefore compares only roughly with the energies here. Our DFT code holds the 4f electrons of Tm in the core too, with an f projector that was set by agreement with VASP.", "The level (0/−2) takes more than one electron at once (negative U), and there the charge −1 lies 0.10 eV higher with its hole self-trapped (and its self-interaction taken out).", "At a charge of −2, it has 2 Tm at 2.23 to 2.28 Å, 2 La at 2.28 to 2.36 Å and 3 O at 2.49 Å, and 3 O atoms have moved 0.6 to 0.8 Å away from it. At a charge of 0, it has 1 O at 1.49 Å. At a charge of +1, with one unpaired electron and 55% of the atoms' spin on three O, it has 1 O at 1.44 Å. At a charge of +2, it has 2 O at 1.48 to 1.77 Å.", "From its element at 0 K, whatever else that would form, it costs 1.10 eV less.", "The following capture's numbers are only for information, and aren't settled, since one of its two states is never stable. At a charge of −1 the defect can capture an electron from the conduction-band bottom, which frees 4.37 eV. The atoms then move, by 7.1 amu^½ Å in mass-weighted distance, and give 1.85 eV to phonons, so the emission peaks at 2.51 eV. Of that relaxation, 0.37 eV is the correction for the cell's size, mostly for the ions' polarisation beyond it. The motion and its forces are only those within the cell. By the forces that set off that motion, the phonons' mean energy is 61 meV, and so the Huang–Rhys factor is 30. That makes the band 0.79 eV wide at half its height in the cold, and 0.87 eV at 300 K. The two states' parabolas cross 0.85 eV up, which is the classical barrier to capture without light. Any error in HSE06's gap passes into these energies. This capture is at the level (−1/−2), 2.08 eV above the valence-band top and 4.37 eV below the conduction-band bottom. That isn't among the levels above, since the state at a charge of −1 misses being stable by 0.10 eV where it comes nearest. In that state the hole traps itself. It is shared by two O, which close from 2.49 to 2.04 Å and hold 45% and 31% of its orbital.", "Much of the conduction-band bottom lies on La, whose 4f levels r²SCAN misplaces, so the defect's levels are less sure than usual. That near the valence-band top, and at so high a charge, (+2/+1) may not lie in the gap at all, given the error of the correction for the cell's size.", "With the Fermi level at the valence-band top, the formation energy is 4.16 eV at a charge of −1. By these runs that charge is never stable.", "O₂ is taken as no richer than at 1000 K and 1 bar, and all else is at 0 K. With the Fermi level less than 3.32 eV below the conduction-band bottom its energy is below zero, so it would form until it had pushed the Fermi level back.", "The level (+2/+1) lies inside r²SCAN's own valence band, and would leave the gap if it moved with that edge to HSE06's. By this method, the last hole at a charge of +2 is bound hardly more deeply, if at all, than one that traps itself in the perfect crystal, which gains 0.45 eV with its self-interaction avoided. So it may belong or pass to the host, and that charge may not be stable. Each charge's spin was chosen at a k-point that splits degenerate levels, and in PBEsol unless another came close there, so a higher one may be the true one. Only its likeliest places were calculated, so a lower one may have been missed. Only the nearest neighbours are listed, so longer bonds may be left out. HSE06 often makes so wide a gap too narrow, by a few tenths of an eV or, in the widest, by over 2 eV, so levels may lie further from one edge or both than is given, and one just inside the true gap may be missed. The edges' error also passes into the formation energies of charged states, and of those with a shallow or localised carrier.", "The remaining notes are on the crystal's structure and ground state.", "Learned potentials relaxed some other structures of this formula and put them higher, and DFT didn't calculate them, so one may still be lower."]}, "run_times": {"this_property": ["Our DFT code, r²SCAN single point (20 atoms, 36 k-points): 16 s on 4 vCPUs (Intel Xeon Platinum 8259CL).", "Our DFT code, HSE06 single point with band energies (20 atoms, 24 k-points, bands at 2 k-points): 2.2 min on 16 vCPUs (Intel Xeon).", "Our DFT code, r²SCAN single point with band energies (20 atoms, 64 k-points, bands at 4 k-points): 24 s on 4 vCPUs (Intel Xeon 6975P-C).", "Our DFT code, r²SCAN DFPT Γ-point phonons, permittivity and Born charges with their ground state (20 atoms, 36 k-points, 144-point k-mesh for the field's response in a reduced basis): 3.9 min on 16 vCPUs (AMD EPYC).", "pydefect, finite-size charge corrections, 25 runs: 2 to 4 s each on 4 vCPUs, summing to 64 s.", "Our DFT code, r²SCAN single point, 7 runs (1 k-point): from 22 s (81 atoms, charged cell) to 42 s (81 atoms, spin-polarised, charged cell) on 16 vCPUs (Intel Xeon), summing to 3.3 min.", "Our DFT code, r²SCAN single point with band energies (20 atoms, 64 k-points, bands at 14 k-points): 14 s on 16 vCPUs (Intel Xeon).", "Its runs, timed or not, include those on the perfect crystal, and any on an element, but not those behind its hull of competing phases."]}}